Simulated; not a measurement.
{"material": "amorphous Y₀.₅Zr₀.₅O₁.₂₇N₀.₃₂ on 4H-SiC", "family": "amorphous insulators on GaN and silicon carbide", "design": {"channel": "4H-SiC", "host": "Y", "guest": "Zr", "share": 0.5, "nitrogen": 0.2}, "what": "one periodic stack of amorphous Y₀.₅Zr₀.₅O₁.₂₇N₀.₃₂ and 4H-SiC(0001), with two interfaces", "formula": "Y18Zr18C120H24N14O54Si120", "method": "Quenched from the melt with the learned potential PET-MAD, and partly relaxed in r²SCAN with the channel's inner planes held. The barriers use this stack's line-up, HSE06 edges for the channel, and dielectric-dependent PBE0 edges for the vibrating glass. The channel is two mirrored halves, whose backs are capped with hydrogen and face each other across a gap.", "check_against_measurements": {"summary": "Barriers for holes were compared with 18 photoemission values from three groups, mostly of simple oxides on GaN. A change of insulator within one group's values was 0.63 eV off, against 1.03 eV for predicting no change, but among the metal oxides alone it was hardly better than predicting no change. Barriers for electrons failed the same check (1.6 eV off, no better than no change), and oxynitrides, the interface's own dipole and the other properties are unchecked.", "properties": {"barrier for holes": {"bar": "missed, with an error in a change of 0.63 eV, where 0.5 was allowed and predicting no change gives 1.03", "least_change_taken_as_resolved": "0.65 eV"}}, "failed": {"barrier for electrons": "an error in a change of 1.63 eV, against a bar of 0.50 and 1.60 for predicting no change"}}, "known_limit": "Against 12 measured cases on GaN and SiC, ten of this method's conduction edges were within about 0.8 eV, as often high as low. MgO's was about 3 eV too low, and that of an oxide of Al and Ti 1.5 eV too high. So a change in the barrier for electrons between insulators was no better than predicting none.", "caveats": ["By our own rule, a cell is partly crystallised if its cations' strongest Bragg peak is over half a perfect crystal's. Glassy ones have 0.15 to 0.4 of it, and some lie between.", "The hybrid's gaps of these glasses can miss those of real films by about 2 eV either way. Silica's is 9.9 eV against a measured 8.9 (Afanas'ev and Stesmans, 2000), and MgO's barriers on GaN are 2.3 eV for holes and 0.1 for electrons, against a measured 1.2 and 2.8 (Supardan and colleagues, 2019)."], "quench_ps": 13.8, "partly_crystallised": false, "strongest_bragg_peak_of_the_cations": 0.329, "barriers_ev": {"electrons": 0.165, "holes": 1.199}, "r2scan_gap_at_one_k_point_ev": 1.636, "largest_force_left_ev_angstrom": 0.266, "structure_from_learned_potential": {"lattice_angstrom": [[9.228, 5.328, 0.0], [-9.228, 5.328, 0.0], [0.0, 0.0, 44.878]], "sites_fractional": [["Si", 0.9999, 0.5062, 0.6119], ["Si", 0.1661, 0.8409, 0.6112], ["Si", 0.0004, 0.0062, 0.6111], ["Si", 0.1709, 0.343, 0.6136], ["Si", 0.3361, 0.6747, 0.6099], ["Si", 0.3331, 0.1713, 0.6093], ["Si", 0.5014, 0.5041, 0.609], ["Si", 0.6666, 0.8373, 0.6094], ["Si", 0.4993, 0.006, 0.6093], ["Si", 0.6656, 0.3391, 0.6109], ["Si", 0.8332, 0.6746, 0.6103], ["Si", 0.8275, 0.1687, 0.6129], ["C", 0.1664, 0.6726, 0.5975], ["C", 0.332, 0.0039, 0.5963], ["C", 0.1665, 0.1737, 0.5976], ["C", 0.3342, 0.5055, 0.5969], ["C", 0.5016, 0.8397, 0.5961], ["C", 0.4992, 0.3367, 0.596], ["C", 0.6667, 0.6711, 0.5959], ["C", 0.8335, 0.0047, 0.5973], ["C", 0.6657, 0.172, 0.5966], ["C", 0.8342, 0.5065, 0.5975], ["C", 0.0005, 0.8396, 0.5968], ["C", 0.9998, 0.3373, 0.5989], ["Si", 0.1661, 0.6674, 0.5549], ["Si", 0.3329, 0.0004, 0.5543], ["Si", 0.1662, 0.1683, 0.5549], ["Si", 0.3327, 0.5003, 0.5546], ["Si", 0.5004, 0.8344, 0.5541], ["Si", 0.4999, 0.3336, 0.5542], ["Si", 0.6668, 0.6674, 0.5541], ["Si", 0.8336, 0.0011, 0.5549], ["Si", 0.6669, 0.1677, 0.5547], ["Si", 0.8338, 0.501, 0.5549], ["Si", 0.0001, 0.8344, 0.5546], ["Si", 0.0, 0.3339, 0.5557], ["C", 0.1667, 0.5, 0.5406], ["C", 0.3333, 0.8333, 0.5406], ["C", 0.1667, 1.0, 0.5406], ["C", 0.3333, 0.3333, 0.5406], ["C", 0.5, 0.6667, 0.5406], ["C", 0.5, 0.1667, 0.5406], ["C", 0.6667, 0.5, 0.5406], ["C", 0.8333, 0.8333, 0.5406], ["C", 0.6667, 1.0, 0.5406], ["C", 0.8333, 0.3333, 0.5406], ["C", 0.0, 0.6667, 0.5406], ["C", 0.0, 0.1667, 0.5406], ["Si", 0.1667, 0.5, 0.4984], ["Si", 0.3333, 0.8333, 0.4984], ["Si", 0.1667, 1.0, 0.4984], ["Si", 0.3333, 0.3333, 0.4984], ["Si", 0.5, 0.6667, 0.4984], ["Si", 0.5, 0.1667, 0.4984], ["Si", 0.6667, 0.5, 0.4984], ["Si", 0.8333, 0.8333, 0.4984], ["Si", 0.6667, 1.0, 0.4984], ["Si", 0.8333, 0.3333, 0.4984], ["Si", 0.0, 0.6667, 0.4984], ["Si", 0.0, 0.1667, 0.4984], ["C", 0.1667, 0.6667, 0.4844], ["C", 0.3333, 0.0, 0.4844], ["C", 0.1667, 0.1667, 0.4844], ["C", 0.3333, 0.5, 0.4844], ["C", 0.5, 0.8333, 0.4844], ["C", 0.5, 0.3333, 0.4844], ["C", 0.6667, 0.6667, 0.4844], ["C", 0.8333, 0.0, 0.4844], ["C", 0.6667, 0.1667, 0.4844], ["C", 0.8333, 0.5, 0.4844], ["C", 0.0, 0.8333, 0.4844], ["C", 0.0, 0.3333, 0.4844], ["Si", 0.1667, 0.6667, 0.4423], ["Si", 0.3333, 0.0, 0.4423], ["Si", 0.1667, 0.1667, 0.4423], ["Si", 0.3333, 0.5, 0.4423], ["Si", 0.5, 0.8333, 0.4423], ["Si", 0.5, 0.3333, 0.4423], ["Si", 0.6667, 0.6667, 0.4423], ["Si", 0.8333, 0.0, 0.4423], ["Si", 0.6667, 0.1667, 0.4423], ["Si", 0.8333, 0.5, 0.4423], ["Si", 0.0, 0.8333, 0.4423], ["Si", 0.0, 0.3333, 0.4423], ["C", 1.0, 0.5, 0.4284], ["C", 0.1667, 0.8333, 0.4284], ["C", 0.0, 0.0, 0.4284], ["C", 0.1667, 0.3333, 0.4284], ["C", 0.3333, 0.6667, 0.4284], ["C", 0.3333, 0.1667, 0.4284], ["C", 0.5, 0.5, 0.4284], ["C", 0.6667, 0.8333, 0.4284], ["C", 0.5, 1.0, 0.4284], ["C", 0.6667, 0.3333, 0.4284], ["C", 0.8333, 0.6667, 0.4284], ["C", 0.8333, 0.1667, 0.4284], ["Si", 1.0, 0.5, 0.3862], ["Si", 0.1667, 0.8333, 0.3862], ["Si", 0.0, 0.0, 0.3862], ["Si", 0.1667, 0.3333, 0.3862], ["Si", 0.3333, 0.6667, 0.3862], ["Si", 0.3333, 0.1667, 0.3862], ["Si", 0.5, 0.5, 0.3862], ["Si", 0.6667, 0.8333, 0.3862], ["Si", 0.5, 1.0, 0.3862], ["Si", 0.6667, 0.3333, 0.3862], ["Si", 0.8333, 0.6667, 0.3862], ["Si", 0.8333, 0.1667, 0.3862], ["C", 0.1667, 0.6667, 0.3722], ["C", 0.3333, 0.0, 0.3722], ["C", 0.1667, 0.1667, 0.3722], ["C", 0.3333, 0.5, 0.3722], ["C", 0.5, 0.8333, 0.3722], ["C", 0.5, 0.3333, 0.3722], ["C", 0.6667, 0.6667, 0.3722], ["C", 0.8333, 0.0, 0.3722], ["C", 0.6667, 0.1667, 0.3722], ["C", 0.8333, 0.5, 0.3722], ["C", 0.0, 0.8333, 0.3722], ["C", 0.0, 0.3333, 0.3722], ["H", 0.1667, 0.6667, 0.3483], ["H", 0.3333, 0.0, 0.3483], ["H", 0.1667, 0.1667, 0.3483], ["H", 0.3333, 0.5, 0.3483], ["H", 0.5, 0.8333, 0.3483], ["H", 0.5, 0.3333, 0.3483], ["H", 0.6667, 0.6667, 0.3483], ["H", 0.8333, 0.0, 0.3483], ["H", 0.6667, 0.1667, 0.3483], ["H", 0.8333, 0.5, 0.3483], ["H", 0.0, 0.8333, 0.3483], ["H", 0.0, 0.3333, 0.3483], ["Si", 0.9783, 0.4714, 0.9989], ["Si", 0.1673, 0.8372, 0.0001], ["Si", 0.9991, 0.0043, 0.9957], ["Si", 0.1708, 0.3368, 0.9973], ["Si", 0.3349, 0.6666, 0.996], ["Si", 0.3379, 0.1664, 0.0006], ["Si", 0.5037, 0.5032, 0.9983], ["Si", 0.6705, 0.8388, 0.9983], ["Si", 0.5009, 0.9999, 0.9989], ["Si", 0.6663, 0.3302, 0.0117], ["Si", 0.8353, 0.6638, 0.9971], ["Si", 0.8387, 0.1913, 0.0003], ["C", 0.1587, 0.6591, 0.0096], ["C", 0.3359, 0.9997, 0.0147], ["C", 0.169, 0.1683, 0.0119], ["C", 0.3359, 0.5017, 0.0124], ["C", 0.4994, 0.8327, 0.0127], ["C", 0.5007, 0.3353, 0.0148], ["C", 0.6708, 0.6699, 0.0126], ["C", 0.8356, 0.0109, 0.0112], ["C", 0.6643, 0.1626, 0.0161], ["C", 0.8328, 0.4997, 0.0155], ["C", 0.9982, 0.8353, 0.0124], ["C", 0.0103, 0.3341, 0.0163], ["Si", 0.1648, 0.6642, 0.0545], ["Si", 0.3334, 0.9994, 0.0562], ["Si", 0.166, 0.1665, 0.0549], ["Si", 0.3337, 0.5009, 0.055], ["Si", 0.4994, 0.8324, 0.0551], ["Si", 0.499, 0.334, 0.0574], ["Si", 0.6674, 0.6679, 0.0551], ["Si", 0.8345, 0.0026, 0.0547], ["Si", 0.6662, 0.1641, 0.0578], ["Si", 0.835, 0.5019, 0.0574], ["Si", 0.9992, 0.8343, 0.055], ["Si", 0.0029, 0.3335, 0.057], ["C", 0.1667, 0.5, 0.07], ["C", 0.3333, 0.8333, 0.07], ["C", 0.1667, 1.0, 0.07], ["C", 0.3333, 0.3333, 0.07], ["C", 0.5, 0.6667, 0.07], ["C", 0.5, 0.1667, 0.07], ["C", 0.6667, 0.5, 0.07], ["C", 0.8333, 0.8333, 0.07], ["C", 0.6667, 1.0, 0.07], ["C", 0.8333, 0.3333, 0.07], ["C", 0.0, 0.6667, 0.07], ["C", 0.0, 0.1667, 0.07], ["Si", 0.1667, 0.5, 0.1122], ["Si", 0.3333, 0.8333, 0.1122], ["Si", 0.1667, 1.0, 0.1122], ["Si", 0.3333, 0.3333, 0.1122], ["Si", 0.5, 0.6667, 0.1122], ["Si", 0.5, 0.1667, 0.1122], ["Si", 0.6667, 0.5, 0.1122], ["Si", 0.8333, 0.8333, 0.1122], ["Si", 0.6667, 1.0, 0.1122], ["Si", 0.8333, 0.3333, 0.1122], ["Si", 0.0, 0.6667, 0.1122], ["Si", 0.0, 0.1667, 0.1122], ["C", 0.1667, 0.6667, 0.1263], ["C", 0.3333, 0.0, 0.1263], ["C", 0.1667, 0.1667, 0.1263], ["C", 0.3333, 0.5, 0.1263], ["C", 0.5, 0.8333, 0.1263], ["C", 0.5, 0.3333, 0.1263], ["C", 0.6667, 0.6667, 0.1263], ["C", 0.8333, 0.0, 0.1263], ["C", 0.6667, 0.1667, 0.1263], ["C", 0.8333, 0.5, 0.1263], ["C", 0.0, 0.8333, 0.1263], ["C", 0.0, 0.3333, 0.1263], ["Si", 0.1667, 0.6667, 0.1683], ["Si", 0.3333, 0.0, 0.1683], ["Si", 0.1667, 0.1667, 0.1683], ["Si", 0.3333, 0.5, 0.1683], ["Si", 0.5, 0.8333, 0.1683], ["Si", 0.5, 0.3333, 0.1683], ["Si", 0.6667, 0.6667, 0.1683], ["Si", 0.8333, 0.0, 0.1683], ["Si", 0.6667, 0.1667, 0.1683], ["Si", 0.8333, 0.5, 0.1683], ["Si", 0.0, 0.8333, 0.1683], ["Si", 0.0, 0.3333, 0.1683], ["C", 1.0, 0.5, 0.1822], ["C", 0.1667, 0.8333, 0.1822], ["C", 0.0, 0.0, 0.1822], ["C", 0.1667, 0.3333, 0.1822], ["C", 0.3333, 0.6667, 0.1822], ["C", 0.3333, 0.1667, 0.1822], ["C", 0.5, 0.5, 0.1822], ["C", 0.6667, 0.8333, 0.1822], ["C", 0.5, 1.0, 0.1822], ["C", 0.6667, 0.3333, 0.1822], ["C", 0.8333, 0.6667, 0.1822], ["C", 0.8333, 0.1667, 0.1822], ["Si", 1.0, 0.5, 0.2244], ["Si", 0.1667, 0.8333, 0.2244], ["Si", 0.0, 0.0, 0.2244], ["Si", 0.1667, 0.3333, 0.2244], ["Si", 0.3333, 0.6667, 0.2244], ["Si", 0.3333, 0.1667, 0.2244], ["Si", 0.5, 0.5, 0.2244], ["Si", 0.6667, 0.8333, 0.2244], ["Si", 0.5, 1.0, 0.2244], ["Si", 0.6667, 0.3333, 0.2244], ["Si", 0.8333, 0.6667, 0.2244], ["Si", 0.8333, 0.1667, 0.2244], ["C", 0.1667, 0.6667, 0.2385], ["C", 0.3333, 0.0, 0.2385], ["C", 0.1667, 0.1667, 0.2385], ["C", 0.3333, 0.5, 0.2385], ["C", 0.5, 0.8333, 0.2385], ["C", 0.5, 0.3333, 0.2385], ["C", 0.6667, 0.6667, 0.2385], ["C", 0.8333, 0.0, 0.2385], ["C", 0.6667, 0.1667, 0.2385], ["C", 0.8333, 0.5, 0.2385], ["C", 0.0, 0.8333, 0.2385], ["C", 0.0, 0.3333, 0.2385], ["H", 0.1667, 0.6667, 0.2623], ["H", 0.3333, 0.0, 0.2623], ["H", 0.1667, 0.1667, 0.2623], ["H", 0.3333, 0.5, 0.2623], ["H", 0.5, 0.8333, 0.2623], ["H", 0.5, 0.3333, 0.2623], ["H", 0.6667, 0.6667, 0.2623], ["H", 0.8333, 0.0, 0.2623], ["H", 0.6667, 0.1667, 0.2623], ["H", 0.8333, 0.5, 0.2623], ["H", 0.0, 0.8333, 0.2623], ["H", 0.0, 0.3333, 0.2623], ["O", 0.4589, 0.9613, 0.7038], ["O", 0.6425, 0.0541, 0.7703], ["O", 0.8142, 0.6885, 0.702], ["Zr", 0.9866, 0.4374, 0.7463], ["O", 0.7587, 0.0707, 0.9079], ["O", 0.8299, 0.6942, 0.6469], ["O", 0.6655, 0.3467, 0.6468], ["O", 0.1882, 0.8657, 0.964], ["O", 0.9227, 0.8881, 0.7609], ["O", 0.164, 0.527, 0.8212], ["Zr", 0.1713, 0.3657, 0.795], ["Y", 0.7581, 0.9627, 0.7434], ["O", 0.7658, 0.3816, 0.7307], ["N", 0.168, 0.9179, 0.7062], ["Zr", 0.5495, 0.2771, 0.746], ["O", 0.0415, 0.6562, 0.853], ["Y", 0.3439, 0.0428, 0.8051], ["Y", 0.9922, 0.1777, 0.681], ["O", 0.3345, 0.1713, 0.6464], ["O", 0.1815, 0.4602, 0.7541], ["O", 0.0109, 0.3912, 0.7009], ["O", 0.9501, 0.9857, 0.7066], ["Y", 0.5384, 0.2074, 0.8667], ["O", 0.2981, 0.0605, 0.8551], ["Zr", 0.1222, 0.064, 0.7398], ["Zr", 0.102, 0.8825, 0.8643], ["N", 0.0364, 0.6399, 0.7592], ["O", 0.7799, 0.3024, 0.85], ["N", 0.3131, 0.8234, 0.79], ["Zr", 0.7175, 0.1994, 0.8032], ["N", 0.3432, 0.6714, 0.9575], ["O", 0.2424, 0.267, 0.8243], ["Y", 0.8846, 0.8755, 0.8108], ["O", 0.0972, 0.869, 0.815], ["O", 0.3602, 0.1715, 0.9647], ["Zr", 0.1121, 0.6818, 0.8043], ["O", 0.5984, 0.7097, 0.8365], ["N", 0.9995, 0.9982, 0.8597], ["Zr", 0.6469, 0.6693, 0.6765], ["O", 0.3439, 0.4629, 0.8848], ["Y", 0.8187, 0.7875, 0.9306], ["O", 0.9266, 0.3295, 0.7852], ["Zr", 0.1876, 0.5439, 0.6747], ["O", 0.3837, 0.496, 0.7886], ["Zr", 0.1885, 0.0363, 0.9387], ["O", 0.0533, 0.2802, 0.8777], ["Y", 0.4208, 0.5848, 0.7433], ["O", 0.6303, 0.8151, 0.7036], ["O", 0.1657, 0.8599, 0.6481], ["Zr", 0.3461, 0.0221, 0.678], ["O", 0.3109, 0.743, 0.8981], ["O", 0.5391, 0.0488, 0.8309], ["Y", 0.5443, 0.88, 0.9295], ["O", 0.2773, 0.1798, 0.9052], ["O", 0.7892, 0.6452, 0.7991], ["Zr", 0.2039, 0.2207, 0.8675], ["O", 0.7688, 0.1161, 0.7068], ["O", 0.4881, 0.0007, 0.6463], ["N", 0.8049, 0.1546, 0.6507], ["O", 0.546, 0.4036, 0.8527], ["Y", 0.5356, 0.8499, 0.8064], ["Y", 0.6615, 0.3982, 0.9489], ["Y", 0.5637, 0.4771, 0.8053], ["O", 0.0924, 0.8543, 0.9096], ["O", 0.4582, 0.2259, 0.6996], ["O", 0.0813, 0.1743, 0.7694], ["O", 0.0058, 0.5132, 0.6494], ["O", 0.7802, 0.0189, 0.8174], ["Y", 0.8271, 0.6472, 0.7513], ["O", 0.2017, 0.2317, 0.7079], ["Y", 0.8462, 0.0974, 0.8638], ["Y", 0.9577, 0.2723, 0.9299], ["N", 0.191, 0.3602, 0.6529], ["O", 0.3192, 0.0883, 0.7562], ["Y", 0.1514, 0.6913, 0.9329], ["N", 0.0016, 0.4846, 0.906], ["Zr", 0.9927, 0.853, 0.6789], ["O", 0.1609, 0.347, 0.9601], ["O", 0.4682, 0.5205, 0.6996], ["Y", 0.7969, 0.3373, 0.6806], ["Y", 0.2715, 0.8266, 0.7387], ["O", 0.0032, 0.0081, 0.6482], ["O", 0.5945, 0.7726, 0.7665], ["Zr", 0.8562, 0.4902, 0.8782], ["Zr", 0.3594, 0.333, 0.6773], ["O", 0.5228, 0.0172, 0.9631], ["O", 0.6831, 0.8461, 0.9621], ["N", 0.573, 0.269, 0.7913], ["O", 0.3377, 0.682, 0.6463], ["O", 0.2805, 0.6567, 0.7115], ["N", 0.5057, 0.4796, 0.9608], ["N", 0.8351, 0.6295, 0.9597], ["N", 0.0029, 0.0061, 0.9568], ["Zr", 0.5813, 0.5985, 0.8734], ["Zr", 0.6277, 0.9737, 0.677], ["O", 0.5744, 0.4715, 0.7513], ["O", 0.5108, 0.5042, 0.6457], ["O", 0.6711, 0.3467, 0.9035], ["O", 0.795, 0.6477, 0.8846], ["Zr", 0.3892, 0.5295, 0.9338], ["Y", 0.1875, 0.5447, 0.8711], ["N", 0.8641, 0.3273, 0.9701], ["O", 0.6582, 0.8298, 0.6467], ["N", 0.5764, 0.6941, 0.9116]]}, "structure_after_r2scan": {"lattice_angstrom": [[9.228, 5.328, 0.0], [-9.228, 5.328, 0.0], [0.0, 0.0, 44.878]], "sites_fractional": [["Si", 0.9983, 0.5019, 0.612], ["Si", 0.1647, 0.8363, 0.611], ["Si", 0.999, 0.0013, 0.6111], ["Si", 0.1698, 0.338, 0.6138], ["Si", 0.334, 0.6704, 0.6102], ["Si", 0.3321, 0.1664, 0.6095], ["Si", 0.499, 0.4994, 0.609], ["Si", 0.665, 0.8324, 0.6092], ["Si", 0.4985, 0.0022, 0.6093], ["Si", 0.6642, 0.3355, 0.611], ["Si", 0.8318, 0.6702, 0.61], ["Si", 0.8259, 0.164, 0.613], ["C", 0.165, 0.6687, 0.5975], ["C", 0.3312, 1.0, 0.5963], ["C", 0.1657, 0.1694, 0.5977], ["C", 0.3328, 0.5022, 0.5969], ["C", 0.5, 0.8357, 0.5962], ["C", 0.4978, 0.3328, 0.596], ["C", 0.6649, 0.6665, 0.5958], ["C", 0.8323, 0.0006, 0.5972], ["C", 0.6647, 0.1688, 0.5966], ["C", 0.8331, 0.5027, 0.5974], ["C", 0.9994, 0.8356, 0.5966], ["C", 0.9988, 0.3334, 0.5991], ["Si", 0.1659, 0.6668, 0.555], ["Si", 0.3328, 0.9998, 0.5543], ["Si", 0.1662, 0.1676, 0.5551], ["Si", 0.3325, 0.4998, 0.5548], ["Si", 0.5, 0.8337, 0.5543], ["Si", 0.4996, 0.3329, 0.5543], ["Si", 0.6664, 0.6666, 0.5541], ["Si", 0.8334, 0.0004, 0.5549], ["Si", 0.6667, 0.1672, 0.5548], ["Si", 0.8336, 0.5003, 0.5549], ["Si", 1.0, 0.8337, 0.5546], ["Si", 0.9998, 0.333, 0.5558], ["C", 0.1667, 0.5, 0.5406], ["C", 0.3333, 0.8333, 0.5406], ["C", 0.1667, 1.0, 0.5406], ["C", 0.3333, 0.3333, 0.5406], ["C", 0.5, 0.6667, 0.5406], ["C", 0.5, 0.1667, 0.5406], ["C", 0.6667, 0.5, 0.5406], ["C", 0.8333, 0.8333, 0.5406], ["C", 0.6667, 1.0, 0.5406], ["C", 0.8333, 0.3333, 0.5406], ["C", 0.0, 0.6667, 0.5406], ["C", 0.0, 0.1667, 0.5406], ["Si", 0.1667, 0.5, 0.4984], ["Si", 0.3333, 0.8333, 0.4984], ["Si", 0.1667, 1.0, 0.4984], ["Si", 0.3333, 0.3333, 0.4984], ["Si", 0.5, 0.6667, 0.4984], ["Si", 0.5, 0.1667, 0.4984], ["Si", 0.6667, 0.5, 0.4984], ["Si", 0.8333, 0.8333, 0.4984], ["Si", 0.6667, 1.0, 0.4984], ["Si", 0.8333, 0.3333, 0.4984], ["Si", 0.0, 0.6667, 0.4984], ["Si", 0.0, 0.1667, 0.4984], ["C", 0.1667, 0.6667, 0.4844], ["C", 0.3333, 0.0, 0.4844], ["C", 0.1667, 0.1667, 0.4844], ["C", 0.3333, 0.5, 0.4844], ["C", 0.5, 0.8333, 0.4844], ["C", 0.5, 0.3333, 0.4844], ["C", 0.6667, 0.6667, 0.4844], ["C", 0.8333, 0.0, 0.4844], ["C", 0.6667, 0.1667, 0.4844], ["C", 0.8333, 0.5, 0.4844], ["C", 0.0, 0.8333, 0.4844], ["C", 0.0, 0.3333, 0.4844], ["Si", 0.1667, 0.6667, 0.4423], ["Si", 0.3333, 0.0, 0.4423], ["Si", 0.1667, 0.1667, 0.4423], ["Si", 0.3333, 0.5, 0.4423], ["Si", 0.5, 0.8333, 0.4423], ["Si", 0.5, 0.3333, 0.4423], ["Si", 0.6667, 0.6667, 0.4423], ["Si", 0.8333, 0.0, 0.4423], ["Si", 0.6667, 0.1667, 0.4423], ["Si", 0.8333, 0.5, 0.4423], ["Si", 0.0, 0.8333, 0.4423], ["Si", 0.0, 0.3333, 0.4423], ["C", 1.0, 0.5, 0.4284], ["C", 0.1667, 0.8333, 0.4284], ["C", 0.0, 0.0, 0.4284], ["C", 0.1667, 0.3333, 0.4284], ["C", 0.3333, 0.6667, 0.4284], ["C", 0.3333, 0.1667, 0.4284], ["C", 0.5, 0.5, 0.4284], ["C", 0.6667, 0.8333, 0.4284], ["C", 0.5, 1.0, 0.4284], ["C", 0.6667, 0.3333, 0.4284], ["C", 0.8333, 0.6667, 0.4284], ["C", 0.8333, 0.1667, 0.4284], ["Si", 1.0, 0.5, 0.3862], ["Si", 0.1667, 0.8333, 0.3862], ["Si", 0.0, 0.0, 0.3862], ["Si", 0.1667, 0.3333, 0.3862], ["Si", 0.3333, 0.6667, 0.3862], ["Si", 0.3333, 0.1667, 0.3862], ["Si", 0.5, 0.5, 0.3862], ["Si", 0.6667, 0.8333, 0.3862], ["Si", 0.5, 1.0, 0.3862], ["Si", 0.6667, 0.3333, 0.3862], ["Si", 0.8333, 0.6667, 0.3862], ["Si", 0.8333, 0.1667, 0.3862], ["C", 0.1667, 0.6667, 0.3722], ["C", 0.3333, 0.0, 0.3722], ["C", 0.1667, 0.1667, 0.3722], ["C", 0.3333, 0.5, 0.3722], ["C", 0.5, 0.8333, 0.3722], ["C", 0.5, 0.3333, 0.3722], ["C", 0.6667, 0.6667, 0.3722], ["C", 0.8333, 0.0, 0.3722], ["C", 0.6667, 0.1667, 0.3722], ["C", 0.8333, 0.5, 0.3722], ["C", 0.0, 0.8333, 0.3722], ["C", 0.0, 0.3333, 0.3722], ["H", 0.1667, 0.6667, 0.3483], ["H", 0.3333, 0.0, 0.3483], ["H", 0.1667, 0.1667, 0.3483], ["H", 0.3333, 0.5, 0.3483], ["H", 0.5, 0.8333, 0.3483], ["H", 0.5, 0.3333, 0.3483], ["H", 0.6667, 0.6667, 0.3483], ["H", 0.8333, 0.0, 0.3483], ["H", 0.6667, 0.1667, 0.3483], ["H", 0.8333, 0.5, 0.3483], ["H", 0.0, 0.8333, 0.3483], ["H", 0.0, 0.3333, 0.3483], ["Si", 0.9776, 0.4722, 0.0002], ["Si", 0.1677, 0.8338, 0.0002], ["Si", 0.0003, 0.0018, 0.9956], ["Si", 0.1682, 0.3338, 0.9977], ["Si", 0.334, 0.6641, 0.9963], ["Si", 0.3363, 0.1635, 0.0007], ["Si", 0.5037, 0.4986, 0.9982], ["Si", 0.6692, 0.8345, 0.9987], ["Si", 0.5005, 0.9968, 0.9992], ["Si", 0.6724, 0.3285, 0.0082], ["Si", 0.8365, 0.6627, 0.9978], ["Si", 0.8357, 0.1868, 0.0014], ["C", 0.1594, 0.6575, 0.0103], ["C", 0.3353, 0.9972, 0.0146], ["C", 0.1683, 0.1668, 0.0122], ["C", 0.3354, 0.4988, 0.0123], ["C", 0.4993, 0.83, 0.013], ["C", 0.5034, 0.3317, 0.0141], ["C", 0.6702, 0.667, 0.0128], ["C", 0.8353, 0.0076, 0.0111], ["C", 0.6624, 0.1591, 0.0165], ["C", 0.8332, 0.4999, 0.0164], ["C", 0.9997, 0.834, 0.0125], ["C", 0.0084, 0.3318, 0.0164], ["Si", 0.1645, 0.6637, 0.0547], ["Si", 0.3334, 0.999, 0.0561], ["Si", 0.166, 0.1661, 0.0549], ["Si", 0.3338, 0.5003, 0.0549], ["Si", 0.4993, 0.8319, 0.0552], ["Si", 0.5007, 0.3335, 0.0568], ["Si", 0.6671, 0.6671, 0.0551], ["Si", 0.8345, 0.0023, 0.0548], ["Si", 0.6654, 0.1641, 0.0578], ["Si", 0.834, 0.5014, 0.0576], ["Si", 0.9994, 0.834, 0.055], ["Si", 0.0027, 0.3332, 0.0571], ["C", 0.1667, 0.5, 0.07], ["C", 0.3333, 0.8333, 0.07], ["C", 0.1667, 1.0, 0.07], ["C", 0.3333, 0.3333, 0.07], ["C", 0.5, 0.6667, 0.07], ["C", 0.5, 0.1667, 0.07], ["C", 0.6667, 0.5, 0.07], ["C", 0.8333, 0.8333, 0.07], ["C", 0.6667, 1.0, 0.07], ["C", 0.8333, 0.3333, 0.07], ["C", 0.0, 0.6667, 0.07], ["C", 0.0, 0.1667, 0.07], ["Si", 0.1667, 0.5, 0.1122], ["Si", 0.3333, 0.8333, 0.1122], ["Si", 0.1667, 1.0, 0.1122], ["Si", 0.3333, 0.3333, 0.1122], ["Si", 0.5, 0.6667, 0.1122], ["Si", 0.5, 0.1667, 0.1122], ["Si", 0.6667, 0.5, 0.1122], ["Si", 0.8333, 0.8333, 0.1122], ["Si", 0.6667, 1.0, 0.1122], ["Si", 0.8333, 0.3333, 0.1122], ["Si", 0.0, 0.6667, 0.1122], ["Si", 0.0, 0.1667, 0.1122], ["C", 0.1667, 0.6667, 0.1263], ["C", 0.3333, 0.0, 0.1263], ["C", 0.1667, 0.1667, 0.1263], ["C", 0.3333, 0.5, 0.1263], ["C", 0.5, 0.8333, 0.1263], ["C", 0.5, 0.3333, 0.1263], ["C", 0.6667, 0.6667, 0.1263], ["C", 0.8333, 0.0, 0.1263], ["C", 0.6667, 0.1667, 0.1263], ["C", 0.8333, 0.5, 0.1263], ["C", 0.0, 0.8333, 0.1263], ["C", 0.0, 0.3333, 0.1263], ["Si", 0.1667, 0.6667, 0.1683], ["Si", 0.3333, 0.0, 0.1683], ["Si", 0.1667, 0.1667, 0.1683], ["Si", 0.3333, 0.5, 0.1683], ["Si", 0.5, 0.8333, 0.1683], ["Si", 0.5, 0.3333, 0.1683], ["Si", 0.6667, 0.6667, 0.1683], ["Si", 0.8333, 0.0, 0.1683], ["Si", 0.6667, 0.1667, 0.1683], ["Si", 0.8333, 0.5, 0.1683], ["Si", 0.0, 0.8333, 0.1683], ["Si", 0.0, 0.3333, 0.1683], ["C", 1.0, 0.5, 0.1822], ["C", 0.1667, 0.8333, 0.1822], ["C", 0.0, 0.0, 0.1822], ["C", 0.1667, 0.3333, 0.1822], ["C", 0.3333, 0.6667, 0.1822], ["C", 0.3333, 0.1667, 0.1822], ["C", 0.5, 0.5, 0.1822], ["C", 0.6667, 0.8333, 0.1822], ["C", 0.5, 1.0, 0.1822], ["C", 0.6667, 0.3333, 0.1822], ["C", 0.8333, 0.6667, 0.1822], ["C", 0.8333, 0.1667, 0.1822], ["Si", 1.0, 0.5, 0.2244], ["Si", 0.1667, 0.8333, 0.2244], ["Si", 0.0, 0.0, 0.2244], ["Si", 0.1667, 0.3333, 0.2244], ["Si", 0.3333, 0.6667, 0.2244], ["Si", 0.3333, 0.1667, 0.2244], ["Si", 0.5, 0.5, 0.2244], ["Si", 0.6667, 0.8333, 0.2244], ["Si", 0.5, 1.0, 0.2244], ["Si", 0.6667, 0.3333, 0.2244], ["Si", 0.8333, 0.6667, 0.2244], ["Si", 0.8333, 0.1667, 0.2244], ["C", 0.1667, 0.6667, 0.2385], ["C", 0.3333, 0.0, 0.2385], ["C", 0.1667, 0.1667, 0.2385], ["C", 0.3333, 0.5, 0.2385], ["C", 0.5, 0.8333, 0.2385], ["C", 0.5, 0.3333, 0.2385], ["C", 0.6667, 0.6667, 0.2385], ["C", 0.8333, 0.0, 0.2385], ["C", 0.6667, 0.1667, 0.2385], ["C", 0.8333, 0.5, 0.2385], ["C", 0.0, 0.8333, 0.2385], ["C", 0.0, 0.3333, 0.2385], ["H", 0.1667, 0.6667, 0.2623], ["H", 0.3333, 0.0, 0.2623], ["H", 0.1667, 0.1667, 0.2623], ["H", 0.3333, 0.5, 0.2623], ["H", 0.5, 0.8333, 0.2623], ["H", 0.5, 0.3333, 0.2623], ["H", 0.6667, 0.6667, 0.2623], ["H", 0.8333, 0.0, 0.2623], ["H", 0.6667, 0.1667, 0.2623], ["H", 0.8333, 0.5, 0.2623], ["H", 0.0, 0.8333, 0.2623], ["H", 0.0, 0.3333, 0.2623], ["O", 0.4546, 0.9423, 0.7032], ["O", 0.6384, 0.0205, 0.7716], ["O", 0.8131, 0.673, 0.7017], ["Zr", 0.9778, 0.4091, 0.7464], ["O", 0.7544, 0.0438, 0.9091], ["O", 0.8277, 0.687, 0.6465], ["O", 0.6629, 0.3419, 0.6469], ["O", 0.1866, 0.8534, 0.9638], ["O", 0.9212, 0.868, 0.7575], ["O", 0.1508, 0.4989, 0.8217], ["Zr", 0.1615, 0.3361, 0.7958], ["Y", 0.7456, 0.9321, 0.7421], ["O", 0.7607, 0.3586, 0.7307], ["N", 0.1632, 0.8979, 0.7068], ["Zr", 0.5474, 0.2578, 0.7467], ["O", 0.0224, 0.6307, 0.8525], ["Y", 0.3474, 0.0151, 0.8042], ["Y", 0.9891, 0.1645, 0.681], ["O", 0.3336, 0.1617, 0.6465], ["O", 0.1671, 0.4177, 0.7537], ["O", 0.0052, 0.3761, 0.7006], ["O", 0.952, 0.9744, 0.7062], ["Y", 0.529, 0.1776, 0.8674], ["O", 0.2952, 0.0407, 0.853], ["Zr", 0.1245, 0.0446, 0.7392], ["Zr", 0.103, 0.8599, 0.8634], ["N", 0.0307, 0.6129, 0.7596], ["O", 0.7799, 0.2674, 0.8502], ["N", 0.3106, 0.7924, 0.7897], ["Zr", 0.7124, 0.1705, 0.8039], ["N", 0.3374, 0.6652, 0.9579], ["O", 0.2368, 0.2742, 0.8313], ["Y", 0.9171, 0.8883, 0.807], ["O", 0.1041, 0.8494, 0.8144], ["O", 0.3485, 0.1619, 0.9648], ["Zr", 0.1074, 0.6561, 0.8041], ["O", 0.5571, 0.6556, 0.8375], ["N", 0.9997, 0.976, 0.8607], ["Zr", 0.646, 0.6555, 0.676], ["O", 0.3365, 0.4355, 0.8891], ["Y", 0.8132, 0.7822, 0.9303], ["O", 0.92, 0.2931, 0.7848], ["Zr", 0.1821, 0.5295, 0.6744], ["O", 0.3727, 0.4571, 0.7879], ["Zr", 0.1881, 0.0194, 0.9386], ["O", 0.0446, 0.2472, 0.8843], ["Y", 0.4089, 0.5499, 0.7435], ["O", 0.6259, 0.7992, 0.7023], ["O", 0.1637, 0.8519, 0.648], ["Zr", 0.3438, 0.0073, 0.6781], ["O", 0.2913, 0.7107, 0.8973], ["O", 0.5339, 0.0187, 0.8312], ["Y", 0.5381, 0.8689, 0.9301], ["O", 0.2992, 0.1529, 0.904], ["O", 0.7907, 0.6456, 0.799], ["Zr", 0.1947, 0.1907, 0.8708], ["O", 0.7666, 0.0962, 0.7071], ["O", 0.4889, 0.9952, 0.6463], ["N", 0.8039, 0.1476, 0.651], ["O", 0.5635, 0.3862, 0.8533], ["Y", 0.5329, 0.8183, 0.8067], ["Y", 0.6707, 0.4123, 0.9444], ["Y", 0.5674, 0.4686, 0.8063], ["O", 0.088, 0.8358, 0.909], ["O", 0.4541, 0.2084, 0.6996], ["O", 0.0912, 0.127, 0.7775], ["O", 0.0018, 0.505, 0.6494], ["O", 0.7763, 0.9849, 0.819], ["Y", 0.8225, 0.6272, 0.7514], ["O", 0.2027, 0.2211, 0.7095], ["Y", 0.8402, 0.0745, 0.8647], ["Y", 0.942, 0.2518, 0.9305], ["N", 0.1883, 0.35, 0.6533], ["O", 0.3208, 0.0626, 0.7557], ["Y", 0.1375, 0.6722, 0.9322], ["N", 0.9889, 0.4615, 0.9056], ["Zr", 0.9899, 0.8405, 0.6786], ["O", 0.1513, 0.3424, 0.9607], ["O", 0.4787, 0.5015, 0.7006], ["Y", 0.7926, 0.3254, 0.6801], ["Y", 0.2715, 0.8048, 0.7386], ["O", 0.0011, 0.9999, 0.6481], ["O", 0.5837, 0.7393, 0.7656], ["Zr", 0.8422, 0.4606, 0.8772], ["Zr", 0.3592, 0.3196, 0.6775], ["O", 0.5223, 0.0101, 0.9635], ["O", 0.6797, 0.8382, 0.9624], ["N", 0.5744, 0.2465, 0.7918], ["O", 0.3317, 0.6736, 0.6467], ["O", 0.2774, 0.6312, 0.7124], ["N", 0.5034, 0.4727, 0.9607], ["N", 0.8395, 0.632, 0.9604], ["N", 0.0052, 0.0005, 0.9567], ["Zr", 0.561, 0.5655, 0.8755], ["Zr", 0.6256, 0.9607, 0.6764], ["O", 0.5747, 0.4518, 0.753], ["O", 0.5039, 0.4947, 0.6457], ["O", 0.6683, 0.3049, 0.9041], ["O", 0.7662, 0.5984, 0.8928], ["Zr", 0.3813, 0.5208, 0.9352], ["Y", 0.176, 0.5117, 0.8714], ["N", 0.8511, 0.3285, 0.9722], ["O", 0.6553, 0.8201, 0.6463], ["N", 0.5664, 0.6829, 0.9116]]}, "definitions": "The barrier for holes is the channel's valence edge less the insulator's, and that for electrons is the insulator's conduction edge less the channel's. By our own rule, the glass's valence edge passes over one filled level for every 20 anions, which in oxides usually puts it 0.2 to 0.7 eV under the highest, and with nitrogen can put it further. Its conduction edge passes over up to as many empty levels that are spread over fewer than ten atoms.", "run_times": ["r²SCAN and HSE06 on the channel's crystal (8 atoms): 8 s on 16 vCPUs (Intel Xeon).", "melt, quench and vibrations of the glass with PET-MAD, 6 runs (99 atoms): 1,512 to 1,624 s each on 4 vCPUs (AMD EPYC).", "r²SCAN relaxation of the glass in the DFT code, 6 runs (99 atoms): 198 to 818 s each on 16 vCPUs (AMD EPYC, Intel Xeon).", "levels of the glass in the DFT code, once with HSE06 and twice with dielectric-dependent PBE0, 6 runs (99 atoms): 198 to 499 s each on 16 vCPUs (AMD EPYC, Intel Xeon).", "melt and quench of the insulator on the channel with PET-MAD, 10 runs (272 atoms): 671 to 1,394 s each on 16 vCPUs (AMD EPYC, Intel Xeon).", "r²SCAN relaxation of the stack in the DFT code, 10 runs (368 atoms): 184 to 492 s each on 16 vCPUs (AMD EPYC, Intel Xeon)."]}